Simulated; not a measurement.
{"formula": "Si2(CN2)N2", "space_group": "Aea2", "property": "point defect", "of": {"defect": "interstitial Cr"}, "method": {"name": "r²SCAN supercell at one k-point, searched from several starting structures in PBEsol, corrected for its size, and set against HSE06's band edges", "program": "VASP 6.6.1, with our DFT code for the band edges and the permittivity, and pydefect 0.10.1 for the correction", "known_error": "Twenty-nine levels of Ti to Cu, nearly all in tetrahedral semiconductors, were 0.2 eV from measured ones on average, but both in gaps of over 3.5 eV were 0.8 too high; formation energies were 0.5 eV off for Schottky and Frenkel pairs, nearly all in halides, and a like calculation of neutral oxygen vacancies was 0.8 eV off."}, "notes": ["Charges from +4 to −4 were calculated, in a supercell of 84 atoms whose images lie 10.9 Å apart. There, at one mean-value k-point, away from Γ, VASP relaxed 76 defect structures with PBEsol, and then, with r²SCAN, the best at each charge that the defect held. A relaxation stops, often at its first step in the second functional, once it is predicted to gain under 4 meV more in the first or 8 meV in the second, and that gain is counted. One that runs out of steps may have up to 50 meV left. The size correction (after Kumagai and Oba) uses a static permittivity of 4.9 to 8.8 by axis.", "Only its likeliest places were calculated, so a lower one may have been missed. Only the nearest neighbours are listed, so longer bonds may be left out.", "The remaining notes are on the crystal's structure and ground state.", "The gap in r²SCAN is typically 20 to 30% too narrow, by our tests."], "caution": "Some of these results are doubtful; see the notes after them.", "structure": {"cell": {"a": 5.469, "b": 13.925, "c": 4.85}, "sites": [["Si", "8b", 0.0971, 0.2023, 0], ["C", "4a", 0, 0, 0.0489], ["N", "8b", 0.0286, 0.0856, 0.0551], ["N", "8b", 0.1257, 0.2281, 0.6543]], "relaxed_in": "r²SCAN", "starting_structure": "a calculated one from the Materials Project"}, "values": {"stable_charges": null, "transition_levels": null, "formation_energy_with_fermi_level_at_valence_band_top_eV": null, "formation_energy_with_fermi_level_in_mid_gap_eV": null}, "ground_state": {"method": "r²SCAN", "program": "our DFT code", "energy_above_hull_meV_per_atom": 85, "magnetic_order": "none"}, "notes_on_the_results": {"notes": ["The band edges are HSE06's, by our DFT code, 5.8 eV apart. Aligned by the mean electrostatic potential, HSE06's valence-band top lies 0.60 eV below r²SCAN's, and its conduction-band bottom 0.24 eV above r²SCAN's, whose gap is 4.93 eV with the supercell's settings. Unless it is said below, a deep level stays put while those edges move, so its depth changes by that edge's shift.", "The defect's levels aren't settled, since at a charge of +4 a run didn't finish or didn't settle.", "The study goes on without counting those runs of the defect, so none of the numbers below is settled. As the Fermi level rises through the gap, the defect's charge goes from +2 to +1, then 0, then −1, then −2, then −3, then −4. (+2/+1) lies 2.42 eV above the valence-band top and 3.35 eV below the conduction-band bottom. (+1/0) lies 2.90 eV above the valence-band top and 2.87 eV below the conduction-band bottom. (0/−1) lies 3.80 eV above the valence-band top and 1.98 eV below the conduction-band bottom. (−1/−2) lies 4.53 eV above the valence-band top and 1.24 eV below the conduction-band bottom. (−2/−3) lies 5.51 eV above the valence-band top and 0.26 eV below the conduction-band bottom. (−3/−4) lies 5.75 eV above the valence-band top and 0.02 eV below the conduction-band bottom.", "At a charge of +2, with four unpaired electrons and 94% of the atoms' spin on one Cr, it has 5 N at 2.09 to 2.32 Å. At a charge of +1, with three unpaired electrons and 90% of the atoms' spin on one Cr, it has 5 N at 2.02 to 2.36 Å and 1 C at 2.07 Å. At a charge of 0, with two unpaired electrons and 89% of the atoms' spin on one Cr, it has 5 N at 2.00 to 2.39 Å and 2 C at 2.01 Å, and 2 C atoms have moved 0.5 to 0.7 Å towards it. At a charge of −1, with one unpaired electron and 82% of the atoms' spin on one Cr, it has 3 C at 2.02 to 2.07 Å and 5 N at 2.04 to 2.40 Å. At a charge of −2, with two unpaired electrons and 87% of the atoms' spin on one Cr, it has 3 C at 1.95 to 2.02 Å and 3 N at 2.01 to 2.17 Å.", "Formation energy, not settled: 3.98 eV with the Fermi level in mid-gap (−1.33 eV at the valence-band top and 0.50 eV at the conduction-band bottom), with a chemical potential, counted from the element at 0 K, of −1.72 eV for Cr, in equilibrium with solid CrN from the Materials Project. By these energies the crystal can't form from N₂ at 1000 K and 1 bar (−1.03 eV for N), so, of the growths that its competing phases allow, the one that needs the least of that gas is taken, whether or not it is the best. Where the energy is below zero, the defect would form until it had moved the Fermi level. These energies put the crystal 82 meV per atom above its competing phases of other formulas, so it is taken as level with them, which narrows the chemical potentials' range or fixes them.", "At a charge of 0 the defect can capture a hole from the valence-band top, which frees 2.90 eV. Its luminescence isn't settled, since its levels aren't, so these numbers are only for information. The atoms then move, by 2.7 amu^½ Å in mass-weighted distance, and give 1.47 eV to phonons, so the emission peaks at 1.44 eV. Of that relaxation, 0.25 eV is the correction for the cell's size, mostly for the ions' polarisation beyond it. The motion and its forces are only those within the cell. By the forces that set off that motion, the phonons' mean energy is 80 meV, and so the Huang–Rhys factor is 18. That makes the band 0.81 eV wide at half its height in the cold, and 0.85 eV at 300 K. The two states' parabolas cross 0.35 eV up, which is the classical barrier to capture without light. Any error in HSE06's gap passes into these energies.", "At a charge of +4 at least one starting structure didn't settle, or rearranged the whole cell, and is left out. Where Cr has a partly filled d or f shell, its levels are less sure, since r²SCAN misplaces such a shell. The spin isn't settled, since with five unpaired electrons the charge of +1 lies only about 0.02 eV higher than with three. That near the conduction-band bottom, and at so high a charge, (−2/−3) and (−3/−4) may not lie in the gap at all, given the error of the correction for the cell's size.", "No functional gave this defect settled charges or levels, so there are none to compare.", "Across a series of dopants between the atoms in this crystal, r²SCAN and HSE06 agree on the trend of the levels that both give as values. Among 5 dopants, 22 pairs of those levels have the same charges and lie at least 5% of the gap apart in some functional, and both put 22 of these pairs in the same order. That leaves out any level that one of them doesn't settle, on which they may agree less. DD-RSH-CAM has too few of those levels to be compared."]}, "run_times": {"this_property": ["Our DFT code, r²SCAN single point (14 atoms, 75 k-points): 8 s on 4 vCPUs (AMD EPYC).", "Our DFT code, HSE06 single point with band energies (14 atoms, 36 k-points, bands at 5 k-points): 26 s on 16 vCPUs (AMD EPYC).", "Our DFT code, r²SCAN single point with band energies (14 atoms, 144 k-points, bands at 4 k-points): 12 s on 4 vCPUs (AMD EPYC).", "Our DFT code, r²SCAN DFPT Γ-point phonons, permittivity and Born charges with their ground state (14 atoms, 75 k-points, further k-points of its own for the field's response): 12 s on 16 vCPUs (AMD EPYC).", "pydefect, finite-size charge corrections, 79 runs: 1 to 4 s each on 4 vCPUs, summing to 3.4 min.", "Its runs, timed or not, include those on the perfect crystal, and any on an element, but not those behind its hull of competing phases."]}}